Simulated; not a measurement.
{"formula": "Ti2Fe3As2", "space_group": "R3m", "property": "dielectric response", "method": {"name": "r²SCAN perturbation theory, at 0 K", "program": "dft", "known_error": "In our tests against measurements, in r²SCAN, electronic permittivities over 5, in transition metals' compounds, were typically 16% too high (12 crystals), and static ones over 40 were from 6 to 130% too high, the largest worst (8, mostly measured at room temperature)."}, "notes": ["In our tests on crystals that have gaps under 1.5 eV and no Pb or Bi, the electronic permittivity was up to 40% off.", "The indices and the reflectance, at normal incidence, hold well below the gap and above the vibrations, and the polarisability is by Clausius and Mossotti's relation. A single permittivity is a mean over directions, and the single index and the reflectance follow from the mean electronic permittivity. The principal indices are listed lowest first, and the birefringence is their spread.", "Tensors have x along a and y in the plane of a and b, and a Born tensor is that of the atom at its site's listed position, with a row for each direction of the field. An element's sites are numbered in the structure's order.", "The listed frequencies are harmonic, at Γ and transverse, with each degenerate set given once. Stability away from Γ wasn't calculated.", "The static permittivity is for a cell that keeps its shape, so it leaves out any part from a piezoelectric strain.", "The remaining notes are on the crystal's structure and ground state.", "r²SCAN puts the magnetic metals Cr, Fe and Co too low in energy beside many of their compounds, so one that has been made can seem unstable, most of all where that element is among its competing phases."], "caution": "Some of these results are doubtful; see the notes after them.", "structure": {"cell": {"a": 4, "c": 19.48}, "sites": [["Ti", "3a", 0, 0, 0], ["Ti", "3a", 0, 0, 0.4894], ["Fe", "3a", 0, 0, 0.1237], ["Fe", "3a", 0, 0, 0.617], ["Fe", "3a", 0, 0, 0.8718], ["As", "3a", 0, 0, 0.2503], ["As", "3a", 0, 0, 0.7419]], "relaxed_in": "r²SCAN", "starting_structure": "a calculated one from the Open Quantum Materials Database"}, "values": {"static_permittivity": 55.7, "electronic_permittivity": 27.3, "ionic_permittivity": 28.4, "refractive_index": 5.22, "principal_refractive_indices": [5.134, 5.269, 5.269], "birefringence": 0.135, "reflectance_below_the_gap": 0.461, "electronic_polarisability_Å3_per_formula_unit": 19.3, "static_permittivity_tensor": [[57.6, 0, 0], [0, 57.6, 0], [0, 0, 51.9]], "electronic_permittivity_tensor": [[27.8, 0, 0], [0, 27.8, 0], [0, 0, 26.4]], "born_charges_e": [{"site": "Ti1", "mean": 4.32, "tensor": [[3.67, 0, 0], [0, 3.67, 0], [0, 0, 5.63]]}, {"site": "Ti2", "mean": 5.11, "tensor": [[5.9, 0, 0], [0, 5.9, 0], [0, 0, 3.54]]}, {"site": "Fe1", "mean": -6.85, "tensor": [[-6.91, 0, 0], [0, -6.91, 0], [0, 0, -6.72]]}, {"site": "Fe2", "mean": -7.36, "tensor": [[-7.5, 0, 0], [0, -7.5, 0], [0, 0, -7.1]]}, {"site": "Fe3", "mean": -3.95, "tensor": [[-4.08, 0, 0], [0, -4.08, 0], [0, 0, -3.68]]}, {"site": "As1", "mean": 4.95, "tensor": [[5.55, 0, 0], [0, 5.55, 0], [0, 0, 3.74]]}, {"site": "As2", "mean": 3.77, "tensor": [[3.37, 0, 0], [0, 3.37, 0], [0, 0, 4.58]]}], "infrared_active_frequencies_cm-1": [170, 196, 220, 237, 251, 266, 273, 284, 287, 301, 305, 317], "permittivity_that_each_adds": [0.6, 4.77, 0.35, 3.18, 0.84, 1.36, 7.05, 1.98, 1.98, 4.65, 1.08, 0.57], "other_optical_frequencies_cm-1": [], "highest_polar_longitudinal_frequency_cm-1": 389}, "ground_state": {"method": "r²SCAN", "program": "dft", "energy_above_hull_meV_per_atom": 227, "magnetic_order": "none"}, "notes_on_the_results": {"notes": ["The k-mesh may be coarse for the vibrations. It wasn't refined further, since a small error in their forces would change the static permittivity by under 4%.", "The least direct gap is only 1.05 eV in r²SCAN, whose gaps are usually too narrow, so the electronic permittivity and the figures that grow with it may be too large. In our tests r²SCAN's ε∞ was 7% above measurement in GaAs, but 29% in Cu₂O, whose band edge has d states.", "Of the 28.4 that the ions add to the mean permittivity, 7.05 comes from the vibration at 273 cm⁻¹ (kinetic energy 59% Fe and 35% As), 4.77 from that at 196 cm⁻¹ (38% Fe, 34% Ti and 28% As) and 4.65 from that at 301 cm⁻¹ (68% Ti and 31% Fe). The lowest vibration that adds 0.1 or more is at 170 cm⁻¹ (61% As and 31% Fe), and adds 0.60. The polar vibrations' mean frequency, weighted by what each adds and taken over inverse squares, is 250 cm⁻¹.", "The lowest optical vibration's kinetic energy is 61% As and 31% Fe, and the highest one's 65% Fe and 34% Ti.", "The remaining notes are on the crystal's structure and ground state.", "At its size, the gap in r²SCAN is typically 20 to 40% too narrow, by our tests, and can be under half the real one."]}, "run_times": {"this_property": ["r²SCAN DFPT Γ-point phonons, permittivity and Born charges with their ground state (7 atoms, 256 k-points, further k-points of its own for the field's response): 27 s on 16 vCPUs (Intel Xeon)."]}}